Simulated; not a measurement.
{"formula": "Al2MoO6", "space_group": "P4_2/mnm", "property": "surface energy and band edges", "of": {"face": "(1 1 0)", "termination": "O (out of 3 O), with 2 O (out of 3 O) at 0.68 Å and Al4Mo2O6 at 1.94 Å beneath it as cut"}, "method": {"name": "r²SCAN on a slab, with HSE06 for the band edges that are marked so", "program": "dft", "known_error": "In our tests on ten faces, ionisation energies were on average 0.4 eV off in HSE06 and 0.8 in r²SCAN, and up to 1.1 and 1.7 too low (MgO), and seven faces' affinities 0.3 and 0.4 eV off on average, and up to 0.9 and 1.2; the surface energy is untested."}, "notes": ["The band edges are the crystal's own, and leave out the face's states in the gap.", "The cut isn't flat, but goes round some atoms.", "The cut breaks 14.7 Al–O (1.87 to 1.92 Å) bonds per nm², for the two new faces together.", "The slab is bare and stoichiometric. A learned potential (PET-OMat) chose its cut and starting positions, from which r²SCAN relaxed it, with its middle held. A reconstruction may have been missed.", "The remaining notes are on the crystal's structure and ground state.", "The gap in r²SCAN is typically 20 to 30% too narrow, by our tests."], "caution": "Some of these results are doubtful; see the notes after them.", "structure": {"cell": {"a": 4.487, "c": 8.572}, "sites": [["Al", "4e", 0, 0, 0.336], ["Mo", "2a", 0, 0, 0], ["O", "4f", 0.305, 0.305, 0], ["O", "8j", 0.3019, 0.3019, 0.3338]], "relaxed_in": "r²SCAN", "starting_structure": "a calculated one from the Alexandria database", "slab": {"atoms": 108, "thickness_A": 19.0, "surface_cell": {"a": 6.35, "b": 8.57, "gamma": 90.0}}}, "values": {"surface_energy_J_per_m2": 0.84, "ionisation_energy_eV": 7.7, "electron_affinity_eV": 6.48, "ionisation_energy_hse06_eV": 8.47, "electron_affinity_hse06_eV": 6.26, "gap_at_face_eV": 0.95, "filled_surface_states_above_valence_top_eV": 0.27, "tensile_surface_stress_averaged_over_directions_N_per_m": 1.3, "outer_atoms_move_out_from_slab_middle_A": {"O": 0.11}}, "ground_state": {"method": "r²SCAN", "program": "dft", "energy_above_hull_meV_per_atom": 60, "magnetic_order": "none"}, "notes_on_the_results": {"notes": ["The surface stress isn't converged with thickness: a thinner slab gives 1.7 N/m."]}, "run_times": {"this_property": ["The learned potential PET-OMat, first guess at the structure, which DFT may not use (18 atoms): 12 s on 4 vCPUs (Intel Xeon).", "The learned potential PET-OMat, screening and relaxations of candidate slabs, 3 runs (at most 128 atoms): from 2.6 min (1 face) to 6.9 min (13 faces) on 16 vCPUs, summing to 13 min.", "r²SCAN relaxation in a fixed cell (72 atoms, 6 k-points, cell with vacuum, 7 steps): 30 s on 16 vCPUs (AMD EPYC).", "r²SCAN single point, 2 runs: 6 s (18 atoms, 96 k-points) and 4.3 min (72 atoms, 12 k-points, cell with vacuum) on 4 vCPUs.", "r²SCAN relaxation in a fixed cell, 6 runs (cell with vacuum): from 20 s (54 atoms, 8 k-points, 5 steps) to 49 s (90 atoms, 15 k-points, 8 steps) on 16 vCPUs (AMD EPYC), summing to 3.4 min.", "r²SCAN single point, 6 runs (cell with vacuum): from 15 s (54 atoms, 15 k-points) to 51 s (90 atoms, 28 k-points) on 16 vCPUs (AMD EPYC), summing to 3.0 min.", "r²SCAN single point, 6 runs: from 10 s (18 atoms, 90 k-points) to 38 s (72 atoms, 4 k-points, cell with vacuum) on 4 vCPUs (AMD EPYC), summing to 2.3 min.", "r²SCAN single point with band energies, 3 runs (cell with vacuum): from 37 s (90 atoms, 15 k-points, bands at 21 k-points) to 79 s (90 atoms, 28 k-points, bands at 26 k-points) on 16 vCPUs (AMD EPYC), summing to 2.9 min.", "r²SCAN single point with band energies, 2 runs (18 atoms, bands at 1 k-point): 7 s (75 k-points) and 9 s (108 k-points) on 4 vCPUs (AMD EPYC).", "HSE06 single point, 4 runs: from 9 s (18 atoms, 108 k-points) to 99 s (54 atoms, 8 k-points, cell with vacuum) on 16 vCPUs (AMD EPYC), summing to 3.7 min.", "Together these used 7.4 vCPU-hours.", "These runs were for 4 cuts of its faces together."]}}